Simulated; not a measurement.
{"formula": "HfZr2C3", "space_group": "P-3m1", "property": "relaxed structure and formation energy", "method": {"name": "r²SCAN", "program": "dft", "known_error": "On alloys and other crystals with few anions or none in our tests, it missed measured formation enthalpies by 0.05 eV per atom and volumes by 1.5% on average. Its competing phases and elements may have used any of our builds. Put on one zero, their energies agreed within 0.13 meV per atom in nine of ten, but about one magnetic run in fifty ended in another state."}, "notes": ["A learned potential took the relaxation's first steps, and DFT finished it. No distortion of lower symmetry was looked for, except any that an order of spins or orbitals brings, so the crystal may be unstable against one.", "The values with spin–orbit coupling rest on a further run, with no atom moved. All the others leave it out.", "The hull is built from a list of measured and predicted phases of these elements, in the same method. Most of those were relaxed by a learned potential and then loosely by DFT, which in a few left the potential's cell as it was.", "In our tests the cohesive energies of 22 transition metals missed by 0.4 eV per atom on average, and a compound carries its elements' errors in proportion.", "The states at the Fermi level are averaged over about 0.1 eV.", "A label such as C1 counts that element's sites, in the structure's order.", "The formation energy is relative to hcp Hf, ω-Zr (lower in r²SCAN than its usual form) and graphite.", "Our list of phases has no other structure of this formula, so none was compared."], "values": {"formation_energy_eV_per_atom": -1.028, "energy_above_hull_meV_per_atom": 3, "cohesive_energy_eV_per_atom": 7.79, "band_gap_eV": 0.0, "states_at_fermi_level_per_eV_per_atom": 0.13, "unenhanced_sommerfeld_coefficient_mJ_per_K2_per_mol_of_atoms": 0.3, "density_g_per_cm3": 8.53, "volume_Å3_per_atom": 12.88, "magnetic_order": "none", "formation_energy_with_spin_orbit_eV_per_atom": -1.028, "band_gap_with_spin_orbit_eV": 0.0, "states_at_fermi_level_with_spin_orbit_per_eV_per_atom": 0.13, "dimensions_of_bonding": 3, "is_polar": false, "nearest_neighbours_Å": {"Hf–C": 2.33, "Zr–C": 2.35}, "neighbours": {"Hf": "6 C at 2.33 Å, 6 Zr at 3.31 Å and 6 Hf at 3.31 Å [HfC₆ octahedron]", "Zr": "6 C at 2.35 Å, 3 Hf at 3.31 Å and 9 Zr (6 at 3.31 and 3 at 3.33 Å) [ZrC₆ octahedron]", "C1": "6 Zr at 2.35 Å", "C2": "3 Hf at 2.33 Å and 3 Zr at 2.35 Å"}, "lowest_mixture_of_other_formulas": [{"formula": "ZrC", "space_group": "Fm-3m", "share_of_atoms": 0.667, "formation_energy_eV_per_atom": -1.003, "structure_is_from": "the Materials Project"}, {"formula": "HfC", "space_group": "Fm-3m", "share_of_atoms": 0.333, "formation_energy_eV_per_atom": -1.086, "structure_is_from": "the Materials Project"}], "energy_above_that_mixture_meV_per_atom": 3}, "structure": {"cell": {"a": 3.315, "c": 8.122}, "sites": [["Hf", "1a", 0, 0, 0], ["Zr", "2d", "1/3", "2/3", 0.3321], ["C", "1b", 0, 0, 0.5], ["C", "2d", "1/3", "2/3", 0.8365]], "relaxed_in": "r²SCAN", "before_relaxation": {"source": "a calculated one from the Open Quantum Materials Database", "space_group": "P-3m1", "cell": {"a": 3.319, "c": 8.126}, "sites": [["Hf", "1a", 0, 0, 0], ["Zr", "2d", "1/3", "2/3", 0.3321], ["C", "1b", 0, 0, 0.5], ["C", "2d", "1/3", "2/3", 0.8371]]}}, "notes_on_the_results": {"notes": ["Through its 6 C, Hf shares edges with 6 Hf and 6 Zr, and corners with 6 Zr. Through its 6 C, Zr shares edges with 3 Hf and 9 Zr, and corners with 3 Hf and 3 Zr (Zr–C–Zr 180°).", "The relaxed crystal is itself among the listed phases, one from OQMD.", "No lower state came from starting with parallel spins.", "Its electrons could fill whole bands, but these overlap the next by at least 1.36 eV."]}, "run_times": {"relaxation_and_ground_state": ["The learned potential PET-MAD, first guess at the structure, which DFT may not use (6 atoms): 13 s on 4 vCPUs (Intel Xeon).", "r²SCAN single point, 5 runs (6 atoms): from 5 s (1,125 k-points) to 13 s (540 k-points, spin-polarised, light settings) on 4 vCPUs, summing to 46 s.", "r²SCAN relaxation (6 atoms, 605 k-points, 6 steps): 7 s on 4 vCPUs (AMD EPYC 9R45).", "r²SCAN single point with band energies (6 atoms, 576 k-points, bands at 323 k-points): 9 s on 4 vCPUs (Intel Xeon 6975P-C).", "r²SCAN single point with density of states (6 atoms, 243 k-points, 1,944-point k-mesh for the density of states): 9 s on 4 vCPUs (Intel Xeon Platinum 8488C).", "r²SCAN+SOC single point with density of states (6 atoms, 243 k-points, 1,944-point k-mesh for the density of states): 13 s on 4 vCPUs (AMD EPYC 9R45).", "Together these used 6.5 vCPU-minutes."]}}